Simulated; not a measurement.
{"formula": "C5H9Cl4FeN2", "space_group": "P2_1", "property": "relaxed structure and formation energy", "method": {"name": "r²SCAN+rVV10", "program": "dft", "known_error": "On molecular and organic crystals with hydrogen in our tests, none with a Hubbard U, it put 14 formation energies 0.1 eV per atom below their measured enthalpies, and made volumes 5% too small, on average. Its competing phases and elements may have used any of our builds. Put on one zero, their energies agreed within 0.13 meV per atom in nine of ten, but about one magnetic run in fifty ended in another state."}, "notes": ["DFT took every step of the relaxation. No distortion of lower symmetry was looked for, except any that an order of spins or orbitals brings, so the crystal may be unstable against one.", "The hull is built from a list of measured and predicted phases of these elements, in the same method. Most of those were relaxed by a learned potential and then loosely by DFT, which in a few left the potential's cell as it was.", "In our tests the cohesive energies of 22 transition metals missed by 0.4 eV per atom on average, and a compound carries its elements' errors in proportion.", "The formation energy leaves out zero-point energy, which matters with so much hydrogen.", "The cohesive energy is relative to free atoms, and not to free molecules.", "An organic compound can lie far above the hull and still keep, since its bonds change only over high barriers.", "The groups are judged by their atoms' distances, and leave out bonds to metals.", "A label such as N1 counts that element's sites, in the structure's order.", "The formation energy is relative to N₂ molecules, H₂ molecules, ferromagnetic bcc Fe, graphite and Cl₂ molecules.", "Without a U, the gap in r²SCAN+rVV10 of a compound with moments on an open d shell can be several times too narrow.", "r²SCAN+rVV10 can choose the wrong magnetic order, or give one to a crystal that really has none."], "caution": "Some of these results are doubtful; see the notes after them.", "structure": {"cell": {"a": 6.169, "b": 13.748, "c": 6.452, "beta": 90.01}, "sites": [["N", "2a", 0.0994, 0, 0.1212], ["N", "2a", 0.0636, 0.3975, 0.0793], ["H", "2a", -0.1652, 0.5188, 0.5629], ["H", "2a", 0.0139, 0.1136, 0.3185], ["H", "2a", 0.1823, 0.8852, 0.6864], ["H", "2a", 0.2696, 0.3529, 0.3179], ["H", "2a", 0.1592, 0.2578, 0.1618], ["H", "2a", 0.2971, 0.1008, 0.2673], ["H", "2a", 0.2154, 0.4448, 0.797], ["H", "2a", 0.388, 0.0197, 0.9412], ["H", "2a", 0.3676, 0.3329, 0.0616], ["Fe", "2a", 0.2526, 0.6926, 0.2473], ["C", "2a", 0.1463, 0.0625, 0.2976], ["C", "2a", 0.1321, 0.9186, 0.8297], ["C", "2a", 0.0803, 0.4473, 0.9029], ["C", "2a", 0.2344, -0.0167, 0.956], ["C", "2a", 0.2257, 0.331, 0.1613], ["Cl", "2a", 0.0982, 0.2079, 0.7137], ["Cl", "2a", 0.3278, 0.6771, 0.9148], ["Cl", "2a", 0.4058, 0.8269, 0.3644], ["Cl", "2a", 0.3584, 0.5589, 0.4062]], "relaxed_in": "r²SCAN+rVV10", "before_relaxation": {"source": "a measured one from the Crystallography Open Database", "space_group": "P2_1", "cell": {"a": 6.531, "b": 14.029, "c": 6.543, "beta": 90.08}, "sites": [["N", "2a", 0.0546, 0, 0.116], ["N", "2a", 0.0759, 0.4088, 0.115], ["H", "2a", 0.0366, 0.5356, 0.6071], ["H", "2a", 0.0696, 0.1215, 0.2827], ["H", "2a", 0.1569, 0.9265, 0.6845], ["H", "2a", 0.1599, 0.3236, 0.3529], ["H", "2a", 0.1982, 0.281, 0.1347], ["H", "2a", 0.2025, 0.039, 0.3748], ["H", "2a", 0.2083, 0.4325, 0.8348], ["H", "2a", 0.2955, 0.0361, 0.9279], ["H", "2a", 0.3433, 0.3606, 0.2205], ["Fe", "2a", 0.2652, 0.7104, 0.2634], ["C", "2a", 0.0759, 0.0541, 0.307], ["C", "2a", 0.1014, 0.9438, 0.81], ["C", "2a", 0.1017, 0.4435, 0.926], ["C", "2a", 0.1759, 0.0015, 0.949], ["C", "2a", 0.2048, 0.3378, 0.217], ["Cl", "2a", 0.0539, 0.2125, 0.6951], ["Cl", "2a", 0.3336, 0.703, 0.9278], ["Cl", "2a", 0.414, 0.8413, 0.3691], ["Cl", "2a", 0.4198, 0.5842, 0.3842]]}}, "values": {"formation_energy_eV_per_atom": -0.411, "energy_above_hull_meV_per_atom": 176, "cohesive_energy_eV_per_atom": 4.19, "band_gap_eV": 2.19, "gap_is_direct": false, "least_direct_gap_eV": 2.21, "density_g_per_cm3": 1.79, "volume_Å3_per_atom": 13.03, "magnetic_order": "antiferromagnetic", "kind_of_order_is_decided_in_this_method": true, "net_moment_μB_per_formula_unit": 0.0, "covalent_groups_of_non_metals_per_formula_unit": {"C5H9N2": 1}, "dimensions_of_bonding": 0, "is_polar": true, "nearest_neighbours_Å": {"H–C": 1.08, "N–C": 1.33, "Fe–Cl": 2.19}, "neighbours": {"N1 and N2": "3 C at 1.33 to 1.46 Å", "H1, H2, H3, H4, H5, H6, H7, H8 and H9": "1 C at 1.08 to 1.09 Å", "Fe": "4 Cl (1 at 2.19, 1 at 2.20 and 2 at 2.21 Å) [FeCl₄ tetrahedron, angles 108 to 114°]", "C1 and C5": "3 H at 1.09 Å and 1 N at 1.45 to 1.46 Å", "C2 and C4": "1 H at 1.08 Å, 1 C at 1.36 Å and 1 N at 1.37 Å (C–C–N 107°)", "C3": "1 H at 1.08 Å and 2 N at 1.33 Å (N–C–N 108°)", "Cl1, Cl2, Cl3 and Cl4": "1 Fe at 2.19 to 2.21 Å"}, "lowest_mixture_of_other_formulas": [{"formula": "NH4FeCl3", "space_group": "P2_1/m", "share_of_atoms": 0.429, "formation_energy_eV_per_atom": -0.862, "structure_is_from": "OQMD"}, {"formula": "NH4Cl", "space_group": "P-43m", "share_of_atoms": 0.286, "formation_energy_eV_per_atom": -0.706, "structure_is_from": "the Materials Project"}, {"formula": "C", "share_of_atoms": 0.226}, {"formula": "CH4", "space_group": "I-43m", "share_of_atoms": 0.059, "formation_energy_eV_per_atom": -0.258, "structure_is_from": "the Materials Project"}], "energy_above_that_mixture_meV_per_atom": 176}, "measured": ["The calculation began from the structure of COD 7225873 (Physical Chemistry Chemical Physics, 2016, doi:10.1039/C6CP02433E).", "Measured: volume 14.27 Å³/atom (300 K, diffraction)."], "notes_on_the_results": {"notes": ["The crystal's relaxation moved far from the starting structure.", "Its volume ends 9% smaller than in the measured structure from which it began. The calculation leaves out thermal and zero-point expansion.", "The strongest bonds, judged by their lengths, form separate C₅H₉N₂ and FeCl₄ groups, and the shortest contact between those is H–H at 2.40 Å. That joins two of one kind of part, and not parts of different kinds. Between atoms other than H it is C–Cl at 3.36 Å.", "The band gap is indirect, from the zone-boundary point k = (0.5, 0, 0) to the zone-boundary point k = (0.5, 0, −0.5). The least direct gap lies at the zone-boundary point k = (0.5, 0, 0). Here k is in the reciprocal axes of the conventional cell."]}, "run_times": {"relaxation_and_ground_state": ["The learned potential PET-OMat, first guess at the structure, which DFT may not use (42 atoms): 28 s on 4 vCPUs (AMD EPYC).", "r²SCAN+rVV10 single point, 36 runs (spin-polarised): from 9 s (42 atoms, 12 k-points, light settings) to 40 s (84 atoms, 12 k-points, light settings) on 16 vCPUs, summing to 8.6 min.", "r²SCAN+rVV10 single point, 2 runs (42 atoms, 12 k-points, light settings): 18 to 20 s each on 4 vCPUs (AMD EPYC).", "r²SCAN+rVV10 relaxation, 8 runs (42 atoms, spin-polarised): from 15 s (16 k-points, 2 steps) to 69 s (16 k-points, 14 steps) on 16 vCPUs, summing to 6.3 min.", "r²SCAN+rVV10 single point with band energies, 3 runs (42 atoms, 72 k-points, spin-polarised): from 59 s (bands at 15 k-points) to 74 s (bands at 82 k-points) on 16 vCPUs (AMD EPYC), summing to 3.4 min.", "Together these used 4.9 vCPU-hours."]}}